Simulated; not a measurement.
{"formula": "Ba3BiO3Cl3", "space_group": "Pnma", "property": "lattice thermal conductivity", "of": {"temperature_K": 300}, "method": {"name": "the phonons' Boltzmann equation with three-phonon, four-phonon and isotope scattering, and wave-like tunnelling between branches, on forces from r²SCAN+rVV10", "program": "The DFT code, phono3py 4.13 and FourPhonon 1.3, with our own scripts for the force constants", "known_error": "In our test of r²SCAN near 300 K on 44 crystals that are bonded in three dimensions, it lay typically 13% above single crystals' measured values and 50% above polycrystals', and one in ten was off by a factor of 2."}, "notes": ["The conductivity is a mean over directions, for the perfect lattice as it is at 0 K, whether or not that survives to this temperature.", "The force constants were fitted to the forces in 36 randomly displaced supercells, with Born charges found by perturbation theory with r²SCAN.", "The strongest bonds set the cubic forces' share, which says little of a loosely held atom.", "The carriers' medians are weighted by the heat that each mode carries, and that of the free path needn't be the product of the other two. These medians follow whichever modes still carry the heat, so more scattering can raise them.", "The carriers' speed along a direction is only its part that way, and the figures that name no direction are of the mean.", "Branches are counted from the lowest at each wavevector.", "The phonons' mesh has 175 wavevectors, and a listed mode's share of the heat is that of all its equivalent wavevectors together. The modes nearest Γ also stand for the longer waves that the mesh misses, so their shares, and those of the lowest frequencies, depend on the mesh.", "Tunnelling between branches is in the conductivity, and is left out of the shares of the heat and of the medians.", "An element's sites are numbered in the order in which the structure lists them.", "Wavevectors q are in the reciprocal axes of the conventional cell.", "The vibrations are calculated without spin–orbit coupling, which can shift them with such heavy atoms.", "The remaining notes are on the crystal's structure and ground state.", "Without spin–orbit coupling, a wide gap in r²SCAN+rVV10 of an oxide of Bi is typically within about 10% of the measured edge of absorption.", "With spin–orbit coupling a gap in r²SCAN+rVV10 is usually too narrow, so it needn't be nearer the real one than the gap without."], "caution": "The crystal's structure or ground state is in some doubt; see the notes after the results.", "structure": {"cell": {"a": 7.008, "b": 12.008, "c": 11.963}, "sites": [["Ba", "4c", 0.1479, 0.25, 0.0244], ["Ba", "8d", 0.1714, 0.0685, 0.3884], ["Bi", "4c", 0.0962, 0.25, 0.6309], ["O", "4c", 0.2839, 0.25, 0.4985], ["O", "8d", 0.0712, 0.6277, 0.4444], ["Cl", "4c", 0.4143, 0.25, 0.234], ["Cl", "8d", 0.1135, 0.5061, 0.135]], "relaxed_in": "r²SCAN+rVV10", "starting_structure": "a measured one from the Crystallography Open Database"}, "values": {"conductivity_W_per_m_K": 0.96, "conductivity_by_axis_W_per_m_K": {"a": 1.1, "b": 1.2, "c": 0.53}, "isotopically_pure_conductivity_W_per_m_K": 0.97, "conductivity_in_100_nm_grains_W_per_m_K": 0.78, "conductivity_by_axis_within_one_100_nm_grain_W_per_m_K": {"a": 0.9, "b": 1.0, "c": 0.43}, "frequency_below_which_heat_is_carried_in_100_nm_grains_cm-1": {"50%": 30, "90%": 142}, "percent_of_heat_by_the_lowest_three_branches_in_100_nm_grains": 46, "lattice_thermal_diffusivity_mm2_per_s": 0.64, "isochoric_heat_capacity_MJ_per_m3_K": 1.5, "heat_carriers": {"median_free_path_nm": 18, "median_speed_km_per_s": 1.5, "median_lifetime_ps": 11, "percent_of_heat_capacity_that_carries_half_the_heat": 0.68}, "heat_carriers_along_the_best_direction": {"median_speed_km_per_s": 1.5, "median_lifetime_ps": 9.8, "percent_of_heat_capacity_that_carries_half_the_heat": 0.49}, "heat_carriers_along_the_worst_direction": {"median_speed_km_per_s": 0.97, "median_lifetime_ps": 12, "percent_of_heat_capacity_that_carries_half_the_heat": 0.27}, "frequency_below_which_heat_is_carried_cm-1": {"50%": 27, "90%": 104}, "percent_of_heat_by_frequency_cm-1": {"0 to 20": 22, "20 to 40": 49, "40 to 60": 13, "60 to 80": 4, "80 to 100": 2, "100 to 120": 2, "120 to 140": 1, "140 to 160": 1, "160 to 180": 1, "180 to 200": 1, "over 200": 5}, "percent_of_heat_by_branch": {"1": 15, "2": 18, "3": 20, "4": 12, "5": 4, "6": 4, "7 to 120": 26}, "modes_that_carry_the_most_heat": [{"branch": 3, "at": "q = (1/7, 0, 0)", "equivalent_wavevectors": 2, "frequency_cm-1": 25, "speed_km_per_s": 3.5, "lifetime_ps": 37, "percent_of_heat": 5.8}, {"branch": 3, "at": "q = (0, 1/5, 0)", "equivalent_wavevectors": 2, "frequency_cm-1": 22, "speed_km_per_s": 3.7, "lifetime_ps": 30, "percent_of_heat": 4.2}, {"branch": 4, "at": "q = (1/7, 0, 1/5)", "equivalent_wavevectors": 4, "frequency_cm-1": 28, "speed_km_per_s": 3.1, "lifetime_ps": 21, "percent_of_heat": 4.2}, {"branch": 3, "at": "q = (0, 1/5, 1/5)", "equivalent_wavevectors": 4, "frequency_cm-1": 25, "speed_km_per_s": 3.2, "lifetime_ps": 18, "percent_of_heat": 3.3}, {"branch": 2, "at": "q = (1/7, 1/5, 0)", "equivalent_wavevectors": 4, "frequency_cm-1": 18, "speed_km_per_s": 2.0, "lifetime_ps": 33, "percent_of_heat": 2.6}, {"branch": 2, "at": "q = (1/7, 1/5, 1/5)", "equivalent_wavevectors": 8, "frequency_cm-1": 20, "speed_km_per_s": 1.9, "lifetime_ps": 19, "percent_of_heat": 2.4}, {"branch": 1, "at": "q = (0, 1/5, 0)", "equivalent_wavevectors": 2, "frequency_cm-1": 9, "speed_km_per_s": 1.6, "lifetime_ps": 82, "percent_of_heat": 2.1}, {"branch": 3, "at": "q = (0, 0, 1/5)", "equivalent_wavevectors": 2, "frequency_cm-1": 13, "speed_km_per_s": 2.3, "lifetime_ps": 37, "percent_of_heat": 2.1}], "heat_capacity_weighted_anharmonic_linewidth_percent_of_frequency": 3.5, "cubic_forces_at_classical_thermal_displacements_percent_of_harmonic": 20, "four_phonon_percent_of_heat_carrying_phonons_scattering": 9, "tunnelling_percent_of_conductivity": 20}, "ground_state": {"method": "r²SCAN+rVV10", "program": "dft", "energy_above_hull_meV_per_atom": 0, "magnetic_order": "none"}, "notes_on_the_results": {"notes": ["The conductivity would be 8% higher without four-phonon scattering, and unchanged in the relaxation-time approximation.", "Our own correction for the longest sound waves, which phono3py's mesh samples poorly, gives 13% of the conductivity.", "The grains' walls are taken to scatter every phonon. The conductivity in grains includes 0.20 W/(m K) of tunnelling, which was calculated again with the walls' scattering added to the modes' widths. The values by axis within one grain include tunnelling.", "Tunnelling isn't calculated again for the mean values without four-phonon scattering and with one isotope of each element, but is held at 0.19 W/(m K).", "By the fitted force constants, the lowest optical mode at Γ is 24 cm⁻¹, moving the atoms mostly along b, with 45% of its kinetic energy on Ba (31% on Ba2 and 15% on Ba1) and 40% on Bi; and the lowest mode of the waves that double the cell, at q = (0, 0, 1/2), is 19 cm⁻¹, moving the atoms mostly along b, with 52% of its kinetic energy on Ba (33% on Ba2 and 18% on Ba1), 31% on Bi and 11% on Cl. Under 40 cm⁻¹ the fit can be off by tens of cm⁻¹, and can hide a weak instability. A mode can be low because its atoms are heavy, so these shares needn't show which atom is held most loosely.", "A separate calculation of its harmonic spectrum, by frozen waves, found no imaginary mode at its own wavevectors.", "The remaining notes are on the crystal's structure and ground state.", "The ground state's band edges weren't searched for again with spin–orbit coupling, so its gap with that may be too wide."]}, "run_times": {"this_property": ["Drawing of randomly displaced supercells: 2 s on 4 vCPUs (AMD EPYC).", "r²SCAN+rVV10 single point, 40 runs: from 11 s (120 atoms, 1 k-point) to 1.9 min (200 atoms, 2 k-points) on 16 vCPUs, summing to 20 min.", "r²SCAN DFPT permittivity and Born charges with their ground state (40 atoms, 12 k-points, further k-points of its own for the field's response): 66 s on 16 vCPUs (AMD EPYC).", "phono3py and FourPhonon, phonon Boltzmann transport with three-phonon scattering and randomly sampled four-phonon processes, after a fit of force constants to given forces (40 atoms, 175 three-phonon q-points): 8.1 min on 16 vCPUs (AMD EPYC).", "Together these used 7.7 vCPU-hours."]}}